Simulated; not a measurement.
{"step": "ScCp2Cl* → Sc(cyclo[CCHCHCHCH])CpCl* + H*", "covered_by": "Cl*, 14 in the cell, or 6.9 a nm²", "abbreviations": {"Cp": "cyclopentadienyl, C5H5"}, "face": "Al₃Sc(111)", "about": "Part of a network of reactions for the thermal atomic layer deposition of Al3Sc on itself. The slab was cut from the crystal at rev-vdW-DF2's lattice (a = 4.094 Å), and is 7.3 Å thick, with its lowest 50% of atoms held and Al and Sc outermost. In rev-vdW-DF2 it had the lowest surface energy of 9 endings of 5 low-index faces that aren't polar, each in its smallest cell, at chemical potentials midway between those of the film's equilibria with its two neighbouring solids. In rev-vdW-DF2's tests of this slab with Cl, CO and an adatom, a finer k-mesh than the energies' moved an energy of adsorption by up to 0.03 eV (2.3%), a wider cell (where the site was the same) by 0.04 eV (2.8%), and more held layers by 0.11 eV (7.6%), where the percentages are of those energies' mean size.", "method": "Plane-wave PAW DFT in our DFT code. rev-vdW-DF2 made the structures and vibrations, from starts that learned potentials proposed, and r²SCAN+rVV10, optB88-vdW and RPBE are single points on those structures. optB88-vdW is close kin to rev-vdW-DF2, so their agreement shows little. RPBE has no dispersion, so it binds large fragments too weakly, to the slab and to each other. A star marks what is adsorbed. Energies are electronic, with no zero-point energy unless they say so. PET-MAD ran with D3 dispersion. The slab is Al84Sc28, with its lowest 56 atoms held, in a cell of 2.03 nm² by 27.5 Å, with a dipole correction. Its k-mesh is 2×2 shifted for structures and 2×2 shifted for energies, which are extrapolated from a Gaussian smearing of 0.2 eV. Each energy had a search for lower electronic states. rev-vdW-DF2's also tested for a magnet, and the other methods have spin only where it found one. In a bond or a structure the slab's atoms are marked (s) and the layer's (l), and z is from the slab's highest atom under the layer alone. Atoms count as bonded within 1.22 times the sum of their covalent radii plus 0.1 Å, and hollows of different stacking aren't told apart. Wavenumbers are with the slab held still, so by the reduced mass the stretch of a bond to one of its atoms is too low, by up to about half where that atom is much the lighter. The layer is held still too, so the stretch of a heavy atom's bond to one of its light atoms can be several times too low. The layer's copies are spectators, and whatever the equation names is added to them. Every structure has that same count, which stay whole on the slab but are arranged anew, and its energy is taken against the layer alone, as its own search arranged it, which needn't be the lowest way. What is added can squeeze the spectators into the rest of a small cell, which can cost more than on a wide face at this coverage. Only a metal atom that is added, bare or in a complex, may bond to spectators, and not if one of its ligands is their like. Any other bond to one counts as another species, and so as another step. Whether such a layer would form, or last at a process's temperature, isn't tested here. Each reactant and product is at its lowest found, in a cell of its own with the whole layer. But ScCp2Cl* was sought by landing the free molecule, so a lower form may lie behind a barrier. A path may pass through such a form, and the values still count from the given one.", "the_layer_alone_in_rev-vdW-DF2": {"copies_by_their_bonds": {"Cl to 1 Al and 1 Sc": 10, "Cl to 2 Al and 1 Sc": 4}}, "search": "The learned potential PET-MAD began 18 scans and 40 guesses with the bonds half made, tried tops in 96 further arrangements of the spectators, and refined the lowest. DFT tried 3 of its lowest paths, and a lower one may exist. Moves between sites, of the spectators too, are taken to be faster than the step.", "known_errors": ["Against 15 barriers of small molecules on Ru, Rh, Ir and NiAl, derived from measurements (three are those of functionals that match molecular beams, one of them RPBE), the mean absolute error was 0.41 eV (46% of the mean size) in rev-vdW-DF2, 0.50 (55%) in r²SCAN+rVV10, 0.35 (39%) in optB88-vdW and 0.16 (18%) in RPBE. On average rev-vdW-DF2 put the 7 from the gas 0.56 eV (77%) too low, the 5 splittings on the surface 0.29 eV (31%) too low and the 3 recombinations 0.28 eV (22%) too high. In rev-vdW-DF2, 29 differences between them of over 0.2 eV (0.87 on average) were 58% off, and 86% had the right sign. So rev-vdW-DF2 missed our pass mark (0.2 eV and 25%, with differences under 50% off and 85% right in sign). RPBE met it. Trends between faces are barely tested. No measured case had a halogen, a precursor or a large ligand, or was on Mo or a silicide.", "In all 26 whole reactions that were checked against tabulated enthalpies (of metal halides, carbonyls and RuO₄), all four methods put the way from the gaseous precursor to the film too far uphill, by a mean 1.6 to 1.9 eV a molecule (47% to 57% of the mean size). Their spread doesn't show this error, and how it's shared among the steps is unknown.", "That check is of clean faces. Among spectators only two values were checked, water's binding among O on Ru and CO's barrier to burning among O on Rh (with 0.44 of a layer, against the measured 0.5), and the mean absolute error was 0.18 eV (20% of the mean size) in rev-vdW-DF2, 0.33 (37%) in r²SCAN+rVV10, 0.18 (21%) in optB88-vdW and 0.27 (30%) in RPBE. These are too few for a pass.", "A lower arrangement may exist. A fragment that is no step's reactant has seldom had such a start.", "Of 161 random states and tops on covered faces, a search twice as long from another seed found one lower by over 0.1 eV for 29 (18%), by 1.12 eV at most, and only a higher one for 25. It found one for 1 of the 2 that had none.", "In 14 random cases with no spin in the narrower cells, VASP's r²SCAN+rVV10 gave the saddles' heights over their two ends within 0.008 eV of this program's on average (1.0% of their mean size), and 0.04 eV at worst."], "outcome": "The top is a saddle that was converged on DFT's forces, with a negative curvature along its mode. DFT relaxations from its two sides gave the structures before and after it. Those could stop at 0.05 eV/Å, so either may be a shelf and no true minimum.", "top_above_the_reactants_eV": {"covered": {"rev-vdW-DF2": 1.13, "r²SCAN+rVV10": 1.06, "optB88-vdW": 1.24, "RPBE": 2.44, "range": "1.38 eV, 94% of their mean size (0.18 eV without RPBE)"}, "clean": {"rev-vdW-DF2": 0.59, "r²SCAN+rVV10": 0.58, "optB88-vdW": 0.68, "RPBE": 1.12}}, "top_above_the_free_molecule_eV": {"covered": {"rev-vdW-DF2": 0.01, "r²SCAN+rVV10": -0.11, "optB88-vdW": -0.12, "RPBE": 2.51, "range": "2.63 eV, 383% of their mean size (0.13 eV without RPBE)", "signs": "differ, but only by RPBE's"}, "clean": {"rev-vdW-DF2": -0.81, "r²SCAN+rVV10": -0.83, "optB88-vdW": -0.83, "RPBE": 0.96}}, "rise_of_the_top_from_the_clean_face_eV": {"rev-vdW-DF2": 0.82, "r²SCAN+rVV10": 0.71, "optB88-vdW": 0.72, "RPBE": 1.55, "range": "0.84 eV, 88% of their mean size (0.11 eV without RPBE)", "signs": "agree"}, "rates": {"about": "By transition-state theory, at kT/h over the highest in free energy of the top and the two sides, with no tunnelling, diffusion or count of equivalent paths. Where two fragments meet, a constant is per site, and is to be multiplied by both coverages. The adsorbate's atoms vibrate harmonically on a rigid slab, with imaginary modes and those under 50 cm⁻¹ raised to that, which understates the entropy of what is loosely bound. They leave out the layer's own vibrations and the entropy of its arrangements. The products apart have no energy here, so no rise to them is counted.", "°C": [200, 300, 400], "forward": {"rev-vdW-DF2_zero_point_change_to_the_top_eV": -0.19, "rev-vdW-DF2_prefactor_over_the_top_at_300_°C_per_s": "3.0e+11", "log10_rate_constant_per_s": {"rev-vdW-DF2": [1.4, 3.2, 4.5], "r²SCAN+rVV10": [2.1, 3.8, 5.0], "optB88-vdW": [0.2, 2.2, 3.7], "RPBE": [-12.6, -8.4, -5.4], "range": [14.7, 12.2, 10.4], "range_without_RPBE": [1.9, 1.6, 1.3]}}, "from_the_gas": {"about": "Of an ideal gas that is trapped at every collision, and then either leaves or takes this step, on 15 sites a nm². It assumes a free way to where the path begins, which may be a ready hole in the layer, so the real chance may be orders of magnitude lower.", "collisions_per_site_and_s_at_10_Pa": [5600.0, 5100.0, 4700.0], "log10_chance_per_collision_if_the_way_in_is_free": {"rev-vdW-DF2": [-5.0, -5.1, -5.1], "r²SCAN+rVV10": [-3.7, -4.0, -4.2], "optB88-vdW": [-3.7, -4.0, -4.2], "RPBE": [-31.7, -27.1, -23.9], "range": [28.0, 23.1, 19.7], "range_without_RPBE": [1.3, 1.1, 0.9]}}}, "in_rev-vdW-DF2": {"apart": {"ScCp2Cl*": "Cl to 1 Sc"}, "along_the_path": {"before": {"eV_against_the_top_on_the_structures_mesh": -0.81, "parting_C14–H15_Å": 1.09, "bonded": "Cl to 1 Sc"}, "top": {"eV_against_the_top_on_the_structures_mesh": 0.0, "parting_C14–H15_Å": 1.39, "bonded": "Sc to 2 Al; C to 1 Al and 1 Sc; H to 1 Sc; Cl to 1 Sc"}, "after": {"eV_against_the_top_on_the_structures_mesh": -1.1, "parting_C14–H15_Å": 2.87, "bonded": "Sc to 2 Al; C to 1 Al and 1 Sc; H to 1 Al and 1 Sc; Cl to 1 Sc"}}, "at_the_top": {"bonds_to_the_slab_Å": {"Sc1–Al(s)": [3.25, 3.38], "C14–Al(s)": [2.16], "C14–Sc(s)": [2.77], "H15–Sc(s)": [2.06], "Cl22–Sc(s)": [2.52]}, "own_bonds_Å": {"Sc1–C2": 2.49, "Sc1–C4": 2.48, "C2–C4": 1.42, "Sc1–C6": 2.46, "C4–C6": 1.42, "Sc1–C8": 2.48, "C6–C8": 1.42, "Sc1–C10": 2.47, "C2–C10": 1.42, "C8–C10": 1.42, "Sc1–C12": 2.51, "Sc1–C14": 2.52, "C12–C14": 1.46, "C14–H15": 1.39, "Sc1–C16": 2.49, "C14–C16": 1.46, "Sc1–C18": 2.52, "C16–C18": 1.4, "Sc1–C20": 2.55, "C12–C20": 1.4, "C18–C20": 1.42, "Sc1–Cl22": 2.54}, "bader_charge_e": -0.8, "bader_charges_e": {"Sc1": 1.65, "C2": -0.12, "C4": -0.17, "C6": -0.17, "C8": -0.13, "C10": -0.15, "C12": -0.18, "C14": -0.72, "C16": -0.14, "C18": -0.12, "C20": -0.1, "Cl22": -0.71}, "work_function_eV": {"the_layer_alone": 4.98, "with_it": 4.55}, "wavenumbers_cm-1": "1051i 52 61 73 88 95 117 123 150 185 200 211 224 243 248 262 294 321 364 548 579 600 601 727 738 769 784 789 797 827 832 833 837 857 879 890 896 988 1007 1010 1049 1052 1053 1056 1108 1127 1128 1247 1266 1269 1353 1359 1363 1395 1426 1429 1435 3096 3124 3126 3130 3144 3148 3154 3162 3164", "to_the_nearest_spectators_Å": ["H17–Cl(l) 2.38", "H5–Cl(l) 2.81", "H13–Cl(l) 2.81"], "structure_Å": "Sc1 0.00 0.00 2.94; C2 0.92 -2.03 4.05; H3 1.90 -2.38 3.77; C4 -0.30 -2.41 3.44; H5 -0.42 -3.14 2.65; C6 -1.36 -1.70 4.09; H7 -2.42 -1.78 3.86; C8 -0.78 -0.91 5.11; H9 -1.31 -0.28 5.81; C10 0.63 -1.09 5.07; H11 1.36 -0.61 5.71; C12 -1.82 1.67 2.49; H13 -2.73 1.34 1.99; C14 -0.61 2.19 1.86; H15 -0.39 3.36 1.14; C16 0.27 2.47 2.99; H17 1.27 2.90 2.90; C18 -0.37 2.16 4.19; H19 0.05 2.27 5.19; C20 -1.68 1.68 3.88; H21 -2.44 1.37 4.59; Cl22 2.47 0.10 2.34; Al(s) 0.17 1.56 -0.05; Al(s) -0.36 -1.22 -0.05; Sc(s) -1.97 3.49 -0.17; Sc(s) 2.31 -0.23 -0.16; Cl(l) 3.28 3.54 1.79; Cl(l) -2.94 -3.92 1.68; Cl(l) -4.38 -0.93 1.78"}}, "doubts": ["The barrier to getting through the layer from the gas has no estimate here, and may be what limits this step.", "Some of these results are doubtful; see the notes after them."], "notes_on_the_results": {"doubts": ["In rev-vdW-DF2 1 of 5 starts of ScCp2Cl* didn't stay as they were. The lowest of those bonded to a spectator, or changed or pushed off one, 0.00 eV above the given state."]}, "run_times": ["a search for a fragment's layers with the learned potential PET-MAD (147 atoms): 6,198 s on 16 vCPUs (Intel Xeon).", "anneals by molecular dynamics, and relaxations with a learned potential, and not DFT (126 atoms): 127 s on one shared H100.", "relaxations with a learned potential, and not DFT (126 atoms): 2 s on one shared H100.", "rev-vdW-DF2 relaxation of a slab in our DFT code, 4 runs (126 atoms): 102 to 357 s each on 16 vCPUs (AMD EPYC, Intel Xeon).", "rev-vdW-DF2 single point on a slab in our DFT code, with a search for lower electronic states, 4 runs (126 to 148 atoms): 47 to 207 s each on 16 vCPUs (AMD EPYC, Intel Xeon).", "a search for a fragment's poses with the learned potential PET-MAD (134 atoms): 1,449 s on 16 vCPUs (Intel Xeon).", "a search for a step's saddles with the learned potential PET-MAD, 2 runs (134 to 148 atoms): 1,583 to 3,604 s each on 16 vCPUs (AMD EPYC).", "a search for a fragment's poses among spectators with the learned potential PET-MAD (148 atoms): 656 s on 16 vCPUs (Intel Xeon).", "rev-vdW-DF2 search for a saddle and its ends in our DFT code, with the learned potential PET-MAD choosing the steps (148 atoms): 2,456 s on 16 vCPUs (Intel Xeon).", "r²SCAN+rVV10 single point on a slab in our DFT code, with a search for lower electronic states, 2 runs (126 to 148 atoms): 110 to 126 s each on 16 vCPUs (AMD EPYC).", "optB88-vdW single point on a slab in our DFT code, with a search for lower electronic states, 2 runs (126 to 148 atoms): 79 to 91 s each on 16 vCPUs (Intel Xeon).", "RPBE single point on a slab in our DFT code, with a search for lower electronic states, 2 runs (126 to 148 atoms): 37 to 66 s each on 16 vCPUs (Intel Xeon).", "rev-vdW-DF2 force constants of an adsorbate by finite differences in our DFT code, 4 runs (148 atoms): 737 to 1,966 s each on 16 vCPUs (AMD EPYC, Intel Xeon)."]}